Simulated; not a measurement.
{"formula": "Be2SnSiAs4", "space_group": "I-4", "property": "point defect", "of": {"defect": "Si vacancy"}, "method": {"name": "HSE06 supercell at one k-point, with the atoms held where r²SCAN left them after a search in PBEsol, and corrected for its size", "program": "VASP 6.6.1, with our DFT code for the band gap and the permittivities, our DFT code for the step to the valence-band top, and pydefect 0.10.1 for the correction", "known_error": "This sort of defect wasn't checked systematically, but donors' levels deeper than 0.1 eV were 0.3 eV from measured ones on average, and anion vacancies' 0.5 eV. Any check of this hybrid's levels against measurement, here or in the notes, used r²SCAN's step from the supercell's highest filled level to the valence-band top. None was repeated with the hybrid's own step, which is used here. That step is calculated in our DFT code, and is taken to be the same in VASP."}, "notes": ["Charges from +2 to −4 were calculated, in a supercell of 48 atoms whose images lie 10.2 Å apart. There, at one mean-value k-point, away from Γ, VASP relaxed 44 defect structures with PBEsol, and then, with r²SCAN, the best at each charge that the defect held. A relaxation stops, often at its first step in the second functional, once it is predicted to gain under 4 meV more in the first or 8 meV in the second, and that gain is counted. One that runs out of steps may have up to 50 meV left. The size correction (after Kumagai and Oba) uses a static permittivity of 12.0 to 12.1 by axis.", "At a charge of −2 or above, the vacancy's holes can bond the anions around it in many ways. So further starting structures brought those anions together, or moved one towards the empty site. The most promising new structures, if any, were also relaxed in r²SCAN, and count where it finds them clearly lower. A still lower one isn't ruled out.", "The remaining notes are on the crystal's structure and ground state.", "With spin–orbit coupling a gap in r²SCAN is usually too narrow, so it needn't be nearer the real one than the gap without."], "caution": "Some of these results are doubtful; see the notes after them.", "structure": {"cell": {"a": 5.475, "c": 10.974}, "sites": [["Be", "2a", 0, 0, 0], ["Be", "2c", 0, 0.5, 0.25], ["Sn", "2b", 0, 0, 0.5], ["Si", "2d", 0, 0.5, 0.75], ["As", "8g", 0.2164, 0.23, 0.1322]], "relaxed_in": "r²SCAN", "starting_structure": "a calculated one from the Open Quantum Materials Database"}, "values": {"host_band_gap_eV": 1.31, "stable_charges": [1, 0], "further_charges_may_be_stable": true, "transition_levels": [{"charges": "+1/0", "above_valence_band_eV": 0.05, "below_conduction_band_eV": 1.26}]}, "ground_state": {"method": "r²SCAN", "program": "our DFT code", "energy_above_hull_meV_per_atom": 14, "magnetic_order": "none"}, "notes_on_the_results": {"notes": ["VASP then ran HSE06 on five of the defect's structures and on the perfect cell, with the atoms held. Those are the states that were stable in r²SCAN or might become so, and the hybrid hasn't tested any other charge. The valence-band top is the perfect cell's highest level, moved by HSE06's own step from its k-point to the true top, and the gap of 1.3 eV is HSE06's by our DFT code. These values leave out spin–orbit coupling, which narrows the ground state's gap by 0.10 eV. The step from the perfect cell's highest filled level to the valence-band top is 0.60 eV, by two HSE06 runs in our DFT code on r²SCAN's structures: the perfect supercell at its one k-point, and the crystal's own cell on a k-mesh. Having only one k-point shifts that level, usually downwards through the exact exchange, and counting the step from it cancels that error.", "A hybrid can put a charge's structures and spins in another order than r²SCAN does, and tends to favour bonds between anions. So any other one that r²SCAN had relaxed was to be repeated too, if by r²SCAN's differences of energy it would come within 0.2 eV of being stable in HSE06, within 0.5 eV at a charge that HSE06 hadn't yet run, or within 0.8 eV where it has more such bonds than r²SCAN's choice. None came so near.", "As the Fermi level rises through the gap, the defect's charge goes from +1 to 0. (+1/0) lies 0.05 eV above the valence-band top and 1.26 eV below the conduction-band bottom.", "Counting from the valence-band top, the study from r²SCAN's energies, in the same gap, has (+1/0) at 0.05 eV.", "At a charge of 0, one As atom nearby moves 2.2 Å, into the empty site, and then has 3 As at 2.49 Å. At a charge of +1, with one unpaired electron and 42% of the atoms' spin on one Sn, one As atom nearby moves 2.2 Å, into the empty site, and then has 3 As at 2.48 Å.", "At a charge of 0 and +1 it has in effect become As on Si's site beside a vacancy of As. No barrier to that change was calculated, so a plain vacancy may persist, with other levels. Only the nearest neighbours are listed, so longer bonds may be left out.", "The study in r²SCAN has these doubts, which the hybrid hasn't tested. With the Fermi level at the conduction-band bottom, Be on Si's site and a distant vacancy of Be together cost 1.8 eV less, so there this vacancy may turn into such a pair.", "The level (+1/0) lies so near the valence-band top that the charge +1 may not be stable.", "Separate calculations, on this crystal or similar ones, suggest that, at a charge of −2, −3 or −4, the vacancy may have a lower structure than this search found, in which an atom of another element has left its own site for the empty one. So the values that this is estimated to change most aren't given, and others may be off by some tenths of an eV. The other values and notes are for the structures that were found, which may persist behind a barrier that wasn't calculated.", "The remaining notes are on the crystal's structure and ground state.", "At its size, the gap in r²SCAN is typically 20 to 40% too narrow, by our tests, and can be under half the real one."]}, "run_times": {"this_property": ["Our DFT code, r²SCAN single point (8 atoms, 75 k-points): 7 s on 4 vCPUs (AMD EPYC).", "Our DFT code, HSE06 single point with band energies (8 atoms, 5×5×5 k-mesh, bands at 4 k-points): 92 s on 16 vCPUs (AMD EPYC).", "Our DFT code, r²SCAN single point with band energies (8 atoms, 128 k-points, bands at 4 k-points): 9 s on 4 vCPUs (AMD EPYC).", "Our DFT code, r²SCAN DFPT Γ-point phonons, permittivity and Born charges with their ground state (8 atoms, 128 k-points, 432-point k-mesh for the density and further k-points of its own for the field's response): 82 s on 16 vCPUs (AMD EPYC).", "pydefect, finite-size charge corrections, 45 runs: 2 to 3 s each on 4 vCPUs (AMD EPYC), summing to 1.7 min.", "Our DFT code, HSE06 single point of the perfect supercell for the step to the valence-band top (48 atoms, 1 k-point): 8 s on 16 vCPUs (Intel Xeon).", "Our DFT code, HSE06 single point with band edges for the step to the valence-band top (8 atoms, 125 k-points): 8 s on 16 vCPUs (Intel Xeon).", "Its runs, timed or not, include those on the perfect crystal, and the semilocal search for the defect's structures."]}}